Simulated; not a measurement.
{"step": "WO2Cl2* + H* → WO2Cl* + HCl*", "face": "tetragonal WSi₂(112)", "about": "Part of a network of reactions for the thermal atomic layer deposition of WSi2 on itself. The slab was cut from the crystal at rev-vdW-DF2's lattice (a = 3.226, c = 7.858 Å), and is 8.4 Å thick, with its lowest 57% of atoms held and Si outermost. In rev-vdW-DF2 it had the lowest surface energy of 19 endings of 9 low-index faces that aren't polar, each in its smallest cell, at chemical potentials midway between those of the film's equilibria with its two neighbouring solids. In rev-vdW-DF2's tests of this slab with Cl, CO and an adatom, a finer k-mesh than the energies' moved an energy of adsorption by up to 0.005 eV (0.3%), a wider cell (where the site was the same) by 0.04 eV (2.4%), and more held layers by 0.09 eV (5.5%), where the percentages are of those energies' mean size. Its outer atoms shift off their symmetric places, in patterns that lie within 0.02 eV a cell of one another. The film is taken to be this form of the crystal, though it may grow in another, or be amorphous.", "method": "Plane-wave PAW DFT in our DFT code. rev-vdW-DF2 made the structures and vibrations, from starts that learned potentials proposed, and r²SCAN+rVV10, optB88-vdW and RPBE are single points on those structures. optB88-vdW is close kin to rev-vdW-DF2, so their agreement shows little, and RPBE has no dispersion, so it binds large fragments too weakly. A star marks what is adsorbed. Each fragment is alone in its cell on a clean face, where a film that grows is crowded and rough. Energies are electronic, with no zero-point energy unless they say so. The slab is W24Si60, with its lowest 48 atoms held, in a cell of 1.24 nm² by 25 Å, with a dipole correction. Its k-mesh is 2×2 shifted for structures and 3×3 for energies, which are extrapolated from a Gaussian smearing of 0.2 eV. Each energy had a search for lower electronic states. rev-vdW-DF2's also tested for a magnet, and the other methods have spin only where it found one. Wavenumbers are with the slab held still, so by the reduced mass the stretch of a bond to one of its atoms is too low, by up to about half where that atom is much the lighter. Reactants and products are each at their lowest found, and apart, from runs that aren't among those timed here. For a metal complex that any cycle doses, a whole silane, H2, O2, O3 and N2O, that is only among the forms in which it lands from the gas. Atoms count as bonded within 1.22 times the sum of their covalent radii plus 0.1 Å, and hollows of different stacking aren't told apart.", "search": "The learned potential PET-MAD began 18 scans and 40 guesses with the bonds half made, and refined the lowest, which it also tried at 24 other places. Another learned potential climbed from 32 copies of the lowest tops. DFT tried 3 of the lowest paths, and a lower one may exist. Moves between sites and conformers are taken to be faster than the step. One calculator jumped between all these structures, which is the likely cause of any warning on its trajectory's energy.", "known_errors": ["Against 15 barriers of small molecules on Ru, Rh, Ir and NiAl, derived from measurements (three are those of functionals that match molecular beams, one of them RPBE), the mean absolute error was 0.41 eV (46% of the mean size) in rev-vdW-DF2, 0.50 (55%) in r²SCAN+rVV10, 0.35 (39%) in optB88-vdW and 0.16 (18%) in RPBE. On average rev-vdW-DF2 put the 7 from the gas 0.56 eV (77%) too low, the 5 splittings on the surface 0.29 eV (31%) too low and the 3 recombinations 0.28 eV (22%) too high. In rev-vdW-DF2, 29 differences between them of over 0.2 eV (0.87 on average) were 58% off, and 86% had the right sign. So rev-vdW-DF2 missed our pass mark (0.2 eV and 25%, with differences under 50% off and 85% right in sign). RPBE met it. Trends between faces are barely tested. No measured case had a halogen, a precursor or a large ligand, or was on Mo or a silicide.", "In all 26 whole reactions that were checked against tabulated enthalpies (of metal halides, carbonyls and RuO₄), all four methods put the way from the gaseous precursor to the film too far uphill, by a mean 1.6 to 1.9 eV a molecule (47% to 57% of the mean size). Their spread doesn't show this error, and how it's shared among the steps is unknown.", "A random 162 steps were searched again on PET-MAD alone, about three times as hard and from another seed. In rev-vdW-DF2 its top was over 0.1 eV lower (about 14% of a typical barrier) in 24, and that much higher in 11. Only 10 of the lower ones were converged saddles that lead to the products, and those were at most 0.5 eV lower.", "As a test of the program alone, VASP made r²SCAN+rVV10 single points on the same structures for 1099 steps of smaller fragments without spin. Its barriers differed from our DFT code's by a mean 0.004 eV (0.6% of their mean size), and by at most 0.03."], "outcome": "The top is a saddle that was converged on DFT's forces, with a negative curvature along its mode. DFT relaxations from its two sides gave the structures before and after it. Those could stop at 0.05 eV/Å, so either may be a shelf and no true minimum.", "top_above_the_reactants_eV": {"rev-vdW-DF2": 1.83, "r²SCAN+rVV10": 1.98, "optB88-vdW": 1.9, "RPBE": 1.88, "range": "0.15 eV, 8% of their mean size (0.15 eV without RPBE)"}, "reaction_energy_eV": {"rev-vdW-DF2": 0.99, "r²SCAN+rVV10": 1.03, "optB88-vdW": 1.11, "RPBE": 0.75, "range": "0.36 eV, 37% of their mean size (0.12 eV without RPBE)", "signs": "agree"}, "rates": {"about": "By transition-state theory, at kT/h over the highest in free energy of the top and the two sides, with no tunnelling, diffusion or count of equivalent paths. Where two fragments meet, a constant is per site, and is to be multiplied by both coverages. The adsorbate's atoms vibrate harmonically on a rigid slab, with imaginary modes and those under 50 cm⁻¹ raised to that, which understates the entropy of what is loosely bound.", "°C": [200, 300, 400], "forward": {"rev-vdW-DF2_zero_point_change_to_the_top_eV": -0.09, "rev-vdW-DF2_prefactor_over_the_top_at_300_°C_per_s": "6.5e+12", "log10_rate_constant_per_s": {"rev-vdW-DF2": [-5.7, -2.4, -0.1], "r²SCAN+rVV10": [-7.3, -3.8, -1.3], "optB88-vdW": [-6.5, -3.1, -0.7], "RPBE": [-6.3, -2.9, -0.5], "range": [1.6, 1.4, 1.2], "range_without_RPBE": [1.6, 1.4, 1.2]}}, "backward": {"rev-vdW-DF2_zero_point_change_to_the_top_eV": -0.06, "rev-vdW-DF2_prefactor_over_the_top_at_300_°C_per_s": "2.1e+11", "log10_rate_constant_per_s": {"rev-vdW-DF2": [3.1, 4.5, 5.5], "r²SCAN+rVV10": [1.9, 3.5, 4.7], "optB88-vdW": [3.5, 4.8, 5.8], "RPBE": [0.0, 1.9, 3.3], "range": [3.5, 2.9, 2.5], "range_without_RPBE": [1.6, 1.3, 1.1]}}}, "in_rev-vdW-DF2": {"apart": {"WO2Cl2*": "W to 3 Si and 1 W; O to 1 Si (×2)", "H*": "H to 1 Si", "WO2Cl*": "W to 5 Si and 2 W; O to 1 Si (×2)", "HCl*": "no bond to the slab"}, "along_the_path": {"before": {"eV_against_the_top_on_the_structures_mesh": -0.92, "parting_W1–Cl2_Å": 2.34, "forming_Cl2–H6_Å": 2.56, "bonded": "W to 3 Si and 1 W; O to 1 Si (×2); H to 1 Si and 1 W"}, "top": {"eV_against_the_top_on_the_structures_mesh": 0.0, "parting_W1–Cl2_Å": 2.68, "forming_Cl2–H6_Å": 1.46, "bonded": "W to 3 Si and 1 W; O to 1 Si (×2)"}, "after": {"eV_against_the_top_on_the_structures_mesh": -0.63, "parting_W1–Cl2_Å": 4.04, "forming_Cl2–H6_Å": 1.31, "bonded": "W to 3 Si and 1 W; O to 1 Si (×2)"}}, "at_the_top": {"bonds_to_the_slab_Å": {"W1–W(s)": [2.5], "W1–Si(s)": [2.7, 2.81, 3.09], "O4–Si(s)": [1.69], "O5–Si(s)": [1.72]}, "own_bonds_Å": {"W1–Cl2": 2.68, "W1–Cl3": 2.29, "W1–O4": 1.94, "W1–O5": 1.91, "Cl2–H6": 1.46}, "bader_charge_e": -1.63, "bader_charges_e": {"W1": 1.65, "Cl2": -0.37, "Cl3": -0.49, "O4": -1.32, "O5": -1.31, "H6": 0.21}, "work_function_eV": {"clean": 4.63, "with_it": 4.79}, "d_band_centre_of_the_bonded_atoms_when_clean_eV": -0.31, "largest_move_of_a_slab_atom_Å": 0.35, "wavenumbers_cm-1": "191i 54 75 90 105 127 138 164 262 274 339 350 514 541 578 613 636 954", "structure_Å": "W1 0.00 0.00 1.40; Cl2 1.67 -1.91 2.27; Cl3 -1.57 1.41 2.30; O4 -1.12 -1.55 1.71; O5 1.58 1.02 1.76; H6 2.26 -2.32 1.00; W(s) 0.10 -0.11 -1.10; Si(s) -0.74 2.30 -0.52; Si(s) 2.18 1.29 0.17; Si(s) -1.32 -1.95 0.08"}}, "run_times": ["a search for a fragment's poses with the learned potential PET-MAD (89 atoms): 1,208 s on 16 vCPUs (AMD EPYC).", "a search for a step's saddles with the learned potential PET-MAD (90 atoms): 1,766 s on 16 vCPUs (AMD EPYC).", "rev-vdW-DF2 search for a saddle and its ends in our DFT code, with the learned potential PET-MAD choosing the steps, 2 runs (90 atoms): 612 to 691 s each on 16 vCPUs (AMD EPYC, Intel Xeon).", "rev-vdW-DF2 relaxation of a slab in our DFT code (84 atoms): 26 s on 16 vCPUs (AMD EPYC).", "rev-vdW-DF2 single point on a slab in our DFT code, with a search for lower electronic states, 3 runs (84 to 90 atoms): 16 to 260 s each on 16 vCPUs (AMD EPYC).", "r²SCAN+rVV10 single point on a slab in our DFT code, with a search for lower electronic states, 2 runs (84 to 90 atoms): 82 to 145 s each on 16 vCPUs (AMD EPYC).", "optB88-vdW single point on a slab in our DFT code, with a search for lower electronic states, 2 runs (84 to 90 atoms): 29 to 53 s each on 16 vCPUs (AMD EPYC).", "RPBE single point on a slab in our DFT code, with a search for lower electronic states, 2 runs (84 to 90 atoms): 19 to 46 s each on 16 vCPUs (AMD EPYC).", "searches for saddles and their ends with a learned potential, and not DFT (90 atoms): 23 s on one shared H100.", "rev-vdW-DF2 force constants of an adsorbate by finite differences in our DFT code (90 atoms): 527 s on 16 vCPUs (AMD EPYC)."]}